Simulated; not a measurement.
{"formula": "Nb8Zn", "space_group": "I4/mmm", "property": "orbital make-up of the electronic states", "method": {"name": "r²SCAN, with Löwdin's projections of the states", "program": "our DFT code", "known_error": "In our tests on 61 crystals, our DFT code and VASP agreed within 0.05 eV on a centre and 1 point on a share nine times in ten, but another choice of orbitals often changes a share by 10 to 60% of itself, and typically moves a centre by 0.1 eV, or by 0.3 for an early metal's d and 0.7 for a metal's p."}, "notes": ["Our DFT code projects the states on free atoms' orbitals, made orthogonal by Löwdin's method, and our own script averages over energy, so counts and shares are approximate.", "A shell's centre is the mean energy of the middle 80% of its filled states, over all its element's atoms, and its marks are the means around their 10% and 90% points. Its count includes its share of the bonds, so a formally empty shell has one too.", "In our tests against measurement (in arXiv:1505.05245 and arXiv:2007.11150), r²SCAN put the d states of Zn and Cd 1.6 to 3.2 eV too high.", "Energies are from the Fermi level, and states are counted down to −17 eV. A shell may have gaps between its marks, so its centre is a mean and needn't be a level. Weight in a distant band can pull a mark far out, and the centre too.", "Densities of states are of both spins, and are converged to about 5%, except beside narrow peaks and in dips. Those at the Fermi level are averaged over about 0.1 eV, so beside a steep edge they take in its tail.", "The rest of the states lies in shells that aren't named, such as most elements' outer s, or in no orbital, as between the atoms. Most metals' empty p shells aren't projected on, so their neighbours' counts and shares take in part of that weight."], "values": {"filled_shells": {"Nb 4d": {"electrons_per_atom": 4.3, "centre_eV": -1.78, "lower_mark_eV": -3.4, "upper_mark_eV": -0.4}, "Zn 3d": {"electrons_per_atom": 9.9, "centre_eV": -7.19, "lower_mark_eV": -7.3, "upper_mark_eV": -7.1}}, "states_at_the_fermi_level_per_eV_per_atom": 0.95, "mean_states_per_eV_per_atom_in_ranges_from_the_fermi_level": {"−1.5 to 0 eV": 1.27, "−0.3 to 0 eV": 1.0, "0 to 0.3 eV": 0.94, "0 to 1.5 eV": 0.77}, "shares_at_the_fermi_level_percent": {"Nb 4d": 84, "the rest": 15}, "states_at_the_fermi_level_per_eV_per_atom_of_its_element": {"Nb 4d": 0.9, "Zn 3d": 0.026}}, "structure": {"cell": {"a": 9.679, "c": 3.387}, "sites": [["Nb", "8h", 0.336, 0.336, 0], ["Nb", "8i", 0.3291, 0, 0], ["Zn", "2a", 0, 0, 0]], "relaxed_in": "r²SCAN", "starting_structure": "a calculated one from the Alexandria database"}, "ground_state": {"method": "r²SCAN", "program": "our DFT code", "energy_above_hull_meV_per_atom": 38, "magnetic_order": "none"}, "notes_on_the_results": {"notes": ["Within 1.5 eV of the Fermi level the density of states, per eV and atom and averaged over about 0.1 eV, is highest (1.52) at −1.35 eV. Within 1.5 eV of the Fermi level it is lowest (0.47) at the upper end of that range."]}, "run_times": {"this_property": ["Our DFT code, r²SCAN single point with density of states (9 atoms, 11×11×11 k-mesh, 21×21×21 k-mesh for the density of states): 51 s on 16 vCPUs (AMD EPYC)."]}}